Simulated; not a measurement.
{"series": "Guests making the same hops into vacancies of amorphous TaN, in which only the guest changes", "guest": "Nb", "host": "amorphous TaN", "what": "One Nb atom on a site of Ta, hopping into a vacancy of that site's element beside it. A real glass needn't diffuse by vacancies, which can close up, above all when it's warm.", "method": "Plane-wave PAW DFT in our DFT code, in neutral cells at the host's own lattice, with a Gaussian smearing of 0.1 eV and no vibrational terms. r²SCAN relaxed the atoms to about 0.025 eV/Å, and ran climbing-image elastic bands to 0.06, at the one k-point (¼, ¼, ¼) and without the program's default test that a top has only one unstable direction. Its energies are single points with a search for lower electronic states, on a shifted 2×2×2 mesh, with a smooth cutoff centred on 510 eV, and are extrapolated to no smearing. PBEsol and RPBE have the same structures, scaled to the host's volume in that functional, with no relaxation or search of their own, so a very low barrier can come out negative. They start from r²SCAN's state, or for a foreign guest from V to Ni afresh, with a moment on it.", "search": "The learned potential PET-MAD-S 1.6 tried 24 random vacancies, each with up to three of its nearest like atoms. 23 stayed open at both ends of a hop with a barrier, and each took its easiest such hop. r²SCAN ran 12 of them for the host's own atom, and these are among those that it confirmed. So they aren't a fair sample of all its sites, and probably favour that atom over a guest. A guest starts from that atom's band. The potential also relaxed three bowed paths for it, and r²SCAN ran the lowest that went another way, if that was about as low. Other neighbours' hops, and the vacancy's way back round the guest, weren't tried.", "definitions": "The substitution energy is that of exchanging a host atom for the guest, with both elements as reservoirs. It and the binding count from any lower state to which the host relaxed once its atom was put back (host_settled_by_eV). A vacancy's formation energy is against its own element too. The binding is positive where the guest makes the vacancy cheaper to form. The barrier is the path's top over its start. The activation over the host's own atom is the guest's barrier, less that atom's on the same hop and less the binding. An element's reference is its crystal, relaxed in each functional: body-centred cubic Nb; body-centred cubic Ta. A rate is (kT/h) exp(−barrier/kT), with that prefactor assumed, for a guest that is already at the start. It ignores the hop back, and so is no rate of diffusion. Neighbours lie within 0.45 Å of the sum of the two covalent radii. Charges and volumes are Bader's, and are null where the program warned of unstable basins at or beside the guest, and for Be, whose charges proved erratic. Moments are Hirshfeld's, and in a host that is otherwise no magnet a small one on the cell alone may be an artefact. atoms_near lists those within 3.6 Å of the guest, by their x, y and z from it in Å. band is at the one k-point, and gives each image's distance of the guest from its start in Å, and its energy in eV. Of the other bands, an unfinished one was usually stopped as too high, so its top is no saddle, and one to no well ends under 0.05 eV below its top. band's_warnings are the program's own codes. estimated_change_at_a_relaxed_volume_eV comes from the pressures and the bulk modulus, and isn't included in any value.", "lab_check": "This sort of host hasn't been checked. In metallic glasses, changes between guests in the main method's mean activation over the host's own atom missed those in measured activation energies of diffusion by 105% of their size.", "known_errors": "Sites differ, and one guest's barriers in one host scatter by a median 60% of their mean. A missed path leaves a barrier too high. Twice as many bowed paths from another seed moved 48 barriers by a mean of 0.000 eV (0.0% of their mean size). Going from the one k-point to the mesh moved 1309 barriers of voids and vacancies by a mean of 0.05 eV (5% of their mean size), and a 3×3×3 mesh then moved 16 voids' barriers by a mean of 0.02 eV (1% of their mean size). VASP's r²SCAN, on the same structures, differed from 23 barriers by a mean of 0.005 eV (0.5% of their mean size). The test of a top's order left 13 voids' barriers unchanged, 12 of them in metallic glasses. Three more, in trial cells of nitrides, gave no comparison, as the repeat found a lower start. No larger cell was tried.", "the_host": {"cells": "3 periodic cells with no surface, chosen from four or five for a low energy and no strong Bragg peak, though so small a cell can be partly ordered or demixed. Learned potentials quenched them from the melt (NEP89, under 1 GPa, at about 600 K/ps; PET-MAD-S 1.6 at about 300 K/ps), with springs to keep hot anions from pairing. The learned PET-MAD-S 1.6 annealed each briefly and kept whichever of 430 or more local disturbances, swaps of unlike atoms among them, lowered it, and r²SCAN relaxed it to about zero stress. Such a glass can still settle further, and a deposited film can be more porous, less pure or crystalline.", "atoms_in_a_cell": {"N": 56, "Ta": 56}, "in_r²SCAN_without_spin": {"density_g_cm3": 13.41, "one_cell's_rough_bulk_modulus_GPa": 250, "states_at_the_Fermi_level_per_eV_and_atom": 0.26, "mean_Bader_charges_e": {"N": -1.7, "Ta": 1.7}}}, "over_the_hops": {"on_Ta_sites": {"substitution_energy_eV": {"count": 4, "mean": {"r²SCAN": -0.1, "PBEsol": -0.08}, "r²SCAN's_range": [-0.23, 0.02], "r²SCAN's_standard_error": 0.05, "methods'_agreement_beyond_0.05_eV": {"on_each_member's_sign": {"agree": 3, "disagree": 0, "too_close_to_tell": 1}, "on_each_pair's_order": {"agree": 5, "disagree": 0, "too_close_to_tell": 1}}}, "binding_to_the_vacancy_eV": {"count": 3, "mean": {"r²SCAN": -0.08, "PBEsol": -0.08, "RPBE": -0.08}, "r²SCAN's_range": [-0.14, 0.0], "r²SCAN's_standard_error": 0.04, "methods'_agreement_beyond_0.05_eV": {"on_each_member's_sign": {"agree": 2, "disagree": 0, "too_close_to_tell": 1}, "on_each_pair's_order": {"agree": 2, "disagree": 0, "too_close_to_tell": 1}}}, "barrier_eV": {"count": 4, "mean": {"r²SCAN": 1.56, "PBEsol": 1.52, "RPBE": 1.48}, "r²SCAN's_range": [1.07], "r²SCAN's_standard_error": 0.21, "methods'_agreement_beyond_0.05_eV": {"on_each_member's_sign": {"agree": 4, "disagree": 0}, "on_each_pair's_order": {"agree": 6, "disagree": 0}}}, "activation_over_the_host's_own_atom_eV": {"count": 3, "mean": {"RPBE": -0.1}, "r²SCAN's_range": [0.0], "r²SCAN's_standard_error": 0.05, "methods'_agreement_beyond_0.05_eV": {"on_each_member's_sign": {"agree": 2, "disagree": 0, "too_close_to_tell": 1}, "on_each_pair's_order": {"agree": 2, "disagree": 0, "too_close_to_tell": 1}}}}}, "hops": [{"hop": 1, "cell": 1, "between_sites_of": "Ta", "no_binding": "The guest's places with and without the vacancy are 1.3 Å apart, so the difference between two sites might count as binding.", "doubts": ["At the start, the guest lies over 1 Å from its place in the hop of the host's own atom."], "barrier_eV": {"r²SCAN": 1.75, "PBEsol": 1.46, "RPBE": 1.65}, "end_over_start_eV": {"r²SCAN": 1.0, "PBEsol": 0.72, "RPBE": 0.96}, "substitution_energy_eV": {"r²SCAN": -0.1, "PBEsol": -0.08}, "barrier_of_the_host's_own_atom_eV": {"r²SCAN": 1.26, "PBEsol": 1.33, "RPBE": 1.25}, "vacancy's_formation_energy_with_no_guest_eV": {"r²SCAN": 1.42, "PBEsol": 1.67, "RPBE": 1.04}, "log10_of_the_hop's_rate_per_s": {"100 °C": {"r²SCAN": -10.8, "PBEsol": -6.8, "RPBE": -9.4, "spread": 4.0}, "400 °C": {"r²SCAN": 0.0, "PBEsol": 2.2, "RPBE": 0.8, "spread": 2.2}}, "in_r²SCAN": {"with_no_vacancy": {"distance_from_the_site_Å": 0.0, "neighbours": {"N": {"count": 5, "shortest_Å": 2.1, "mean_Å": 2.19}, "Ta": {"count": 11, "shortest_Å": 2.85, "mean_Å": 3.19}}, "charge_e": 1.6, "volume_Å³": 12.3, "moment_μB": 0.0}, "at_the_start": {"neighbours": {"N": {"count": 6, "shortest_Å": 1.94, "mean_Å": 2.19}, "Ta": {"count": 7, "shortest_Å": 2.84, "mean_Å": 3.19}}, "charge_e": 2.05, "volume_Å³": 11.7, "moment_μB": 0.0, "atoms_near": "N 0.43 1.69 -0.85; N -1.78 -0.96 -0.40; N 1.50 0.74 1.37; N 0.87 -2.01 0.38; N 0.37 -0.87 -2.01; N -1.23 1.24 1.86; Ta -0.54 -2.57 -1.10; Ta 0.26 2.62 1.18; Ta 2.25 -1.41 -1.35; Ta 2.64 1.36 -0.25; Ta 2.60 -1.22 1.47; N -1.81 -1.88 2.43"}, "at_the_top": {"neighbours": {"N": {"count": 4, "shortest_Å": 2.05, "mean_Å": 2.19}, "Ta": {"count": 8, "shortest_Å": 2.97, "mean_Å": 3.21}}, "charge_e": 1.59, "volume_Å³": 15.6, "moment_μB": 0.0}, "moving_most_across_the_top": "the guest", "at_the_end": {"neighbours": {"N": {"count": 4, "mean_Å": 2.15}, "Ta": {"count": 8, "shortest_Å": 2.94, "mean_Å": 3.15}}, "charge_e": 1.53, "volume_Å³": 15.1, "moment_μB": 0.0}, "neighbours_left_behind": 7, "other_atoms_that_moved_over_1_Å": ["N 1.5"], "band": [[0.0, 0.0], [0.2, 0.54], [0.3, 1.42], [0.5, 1.18], [0.5, 1.27], [0.5, 1.43], [0.6, 1.43], [1.0, 1.74], [1.4, 1.38], [1.6, 1.06], [1.6, 0.97]], "moved_with_spin": false, "rise_in_the_cell's_pressure_from_start_to_top_GPa": -0.98, "estimated_change_at_a_relaxed_volume_eV": {"barrier": 0.01}}}, {"hop": 2, "cell": 2, "between_sites_of": "Ta", "barrier_eV": {"r²SCAN": 1.36, "PBEsol": 1.35, "RPBE": 1.43}, "end_over_start_eV": {"r²SCAN": -0.6, "PBEsol": -0.72, "RPBE": -0.35}, "substitution_energy_eV": {"r²SCAN": 0.02, "PBEsol": 0.01, "RPBE": 0.01}, "binding_to_the_vacancy_eV": {"PBEsol": -0.13, "RPBE": -0.12}, "activation_over_the_host's_own_atom_eV": {"r²SCAN": -0.15, "PBEsol": -0.14, "RPBE": -0.13}, "barrier_of_the_host's_own_atom_eV": {"r²SCAN": 1.63, "RPBE": 1.68}, "vacancy's_formation_energy_with_no_guest_eV": {"r²SCAN": 2.39, "PBEsol": 2.97, "RPBE": 1.88}, "log10_of_the_hop's_rate_per_s": {"100 °C": {"r²SCAN": -5.5, "PBEsol": -5.4, "RPBE": -6.4, "spread": 1.0}, "400 °C": {"r²SCAN": 2.9, "PBEsol": 3.0, "RPBE": 2.4, "spread": 0.6}}, "in_r²SCAN": {"with_no_vacancy": {"distance_from_the_site_Å": 0.0, "neighbours": {"N": {"count": 6, "shortest_Å": 2.0, "mean_Å": 2.22}, "Ta": {"count": 9, "shortest_Å": 2.99, "mean_Å": 3.12}}, "charge_e": 1.85, "volume_Å³": 11.4, "moment_μB": 0.0}, "at_the_start": {"neighbours": {"N": {"count": 5, "shortest_Å": 1.96, "mean_Å": 2.13}, "Ta": {"count": 8, "shortest_Å": 3.0, "mean_Å": 3.18}}, "volume_Å³": 11.8, "moment_μB": 0.0, "atoms_near": "N 1.34 -0.48 -1.34; N -1.68 0.94 -0.60; N 1.61 0.77 1.10; N -1.09 -1.85 -0.05; N -0.85 0.52 2.20; N 2.01 -1.89 0.72; Ta 0.41 2.25 1.93; Ta -1.71 -1.42 2.16; Ta 3.12 -0.21 -0.01; Ta 1.65 -0.88 2.51; Ta -1.13 2.91 -0.38; Ta 0.44 -3.13 0.80; Ta -0.53 -2.57 -2.03; Ta -2.71 1.36 1.39; N 0.83 3.42 0.18; N 0.58 2.23 -2.73; N -3.33 -0.76 1.05"}, "at_the_top": {"neighbours": {"N": {"count": 4, "shortest_Å": 1.95, "mean_Å": 2.17}, "Ta": {"count": 6, "shortest_Å": 2.98, "mean_Å": 3.26}}, "charge_e": 2.02, "volume_Å³": 13.6, "moment_μB": 0.0, "atoms_near": "N 1.44 -1.30 0.19; N 0.33 1.74 -0.84; N -1.68 0.63 0.92; N 1.52 0.59 2.23; N 0.37 -1.93 -2.13; N -1.14 -2.31 1.35; Ta -1.07 2.63 0.89; Ta -0.53 -2.90 -0.56; Ta 2.43 -1.59 -1.44; N -2.94 -0.07 -1.66; Ta 2.39 1.46 -1.95; Ta 3.06 -0.61 1.40; Ta -3.31 1.18 -0.18; N 3.29 1.31 0.10"}, "moving_most_across_the_top": "the guest", "at_the_end": {"neighbours": {"N": {"count": 6, "shortest_Å": 2.03, "mean_Å": 2.21}, "Ta": {"count": 8, "shortest_Å": 3.12, "mean_Å": 3.25}}, "charge_e": 2.11, "volume_Å³": 11.7, "moment_μB": 0.0}, "jump_Å": 2.67, "neighbours_left_behind": 9, "other_atoms_that_moved_over_1_Å": [], "band": [[0.0, 0.0], [0.1, 0.09], [0.2, 0.32], [0.5, 0.16], [0.5, 0.3], [0.7, 0.63], [1.1, 0.88], [1.4, 1.32], [1.9, 0.63], [2.4, -0.23], [2.7, -0.59]], "moved_with_spin": false, "rise_in_the_cell's_pressure_from_start_to_top_GPa": -0.91, "estimated_change_at_a_relaxed_volume_eV": {"barrier": 0.01}}}, {"hop": 3, "cell": 2, "between_sites_of": "Ta", "barrier_eV": {"r²SCAN": 1.07, "PBEsol": 1.15, "RPBE": 0.97}, "end_over_start_eV": {"r²SCAN": -0.44, "PBEsol": -0.4, "RPBE": -0.42}, "substitution_energy_eV": {"r²SCAN": -0.1, "PBEsol": -0.07}, "binding_to_the_vacancy_eV": {"r²SCAN": -0.14, "PBEsol": -0.1, "RPBE": -0.12}, "activation_over_the_host's_own_atom_eV": {"r²SCAN": 0.0, "PBEsol": -0.02, "RPBE": 0.0}, "barrier_of_the_host's_own_atom_eV": {"r²SCAN": 1.21, "PBEsol": 1.28, "RPBE": 1.1}, "vacancy's_formation_energy_with_no_guest_eV": {"r²SCAN": 2.35, "PBEsol": 2.76, "RPBE": 1.87}, "log10_of_the_hop's_rate_per_s": {"100 °C": {"r²SCAN": -1.5, "PBEsol": -2.7, "RPBE": -0.2, "spread": 2.5}, "400 °C": {"r²SCAN": 5.2, "PBEsol": 4.5, "RPBE": 5.9, "spread": 1.4}}, "in_r²SCAN": {"with_no_vacancy": {"distance_from_the_site_Å": 0.0, "neighbours": {"N": {"count": 6, "shortest_Å": 2.1, "mean_Å": 2.22}, "Ta": {"count": 9, "shortest_Å": 2.8, "mean_Å": 3.05}}, "charge_e": 1.67, "volume_Å³": 11.7, "moment_μB": 0.0}, "at_the_start": {"neighbours": {"N": {"count": 6, "shortest_Å": 2.01, "mean_Å": 2.21}, "Ta": {"count": 8, "shortest_Å": 2.85, "mean_Å": 3.07}}, "charge_e": 1.87, "volume_Å³": 11.4, "moment_μB": 0.0, "atoms_near": "N 1.01 1.60 -0.67; N 0.24 -1.99 0.71; N -1.75 1.18 -0.69; N 0.21 -1.36 -1.75; N -1.12 0.31 1.95; N 1.46 -0.18 1.89; Ta -1.10 -2.54 -0.70; Ta 1.99 -1.94 -0.69; Ta 2.80 0.64 0.60; Ta 0.48 1.49 2.67; Ta -0.58 2.81 -1.34; Ta -2.03 2.14 1.19; Ta -0.08 -1.28 2.93; Ta -3.26 -0.14 -0.50; N -2.65 -1.91 0.59; N 3.11 -0.30 -1.39; N 2.07 2.50 1.56"}, "at_the_top": {"neighbours": {"N": {"count": 4, "shortest_Å": 1.92, "mean_Å": 2.18}, "Ta": {"count": 7, "shortest_Å": 2.76, "mean_Å": 3.18}}, "charge_e": 1.86, "volume_Å³": 13.4, "moment_μB": 0.0, "atoms_near": "N 1.09 1.57 0.18; N 0.59 -1.57 -1.00; N -1.73 1.21 0.19; N 0.59 -2.08 1.63; Ta -0.86 -2.60 0.34; Ta -0.50 2.86 -0.43; N -0.60 -0.03 -2.91; N -0.93 0.23 2.82; Ta 2.21 -2.05 0.28; Ta -3.14 -0.25 0.40; N 3.25 -0.36 -0.37; Ta 2.88 0.54 1.61; Ta -0.40 -2.02 -2.82; Ta -1.88 2.02 2.15; N -2.46 -2.01 1.49; N 1.77 -0.35 3.07"}, "moving_most_across_the_top": "the guest", "at_the_end": {"neighbours": {"N": {"count": 5, "shortest_Å": 1.92, "mean_Å": 2.18}, "Ta": {"count": 10, "shortest_Å": 3.07, "mean_Å": 3.28}}, "charge_e": 1.97, "volume_Å³": 12.4, "moment_μB": 0.0}, "jump_Å": 2.65, "neighbours_left_behind": 9, "other_atoms_that_moved_over_1_Å": [], "band": [[0.0, 0.0], [0.3, 0.39], [0.9, 1.08], [1.5, 0.33], [1.8, -0.2], [1.9, -0.18], [1.9, 0.19], [2.2, 0.03], [2.5, -0.15], [2.6, -0.3]], "moved_with_spin": false, "rise_in_the_cell's_pressure_from_start_to_top_GPa": 0.58, "estimated_change_at_a_relaxed_volume_eV": {"barrier": -0.02}}}, {"hop": 4, "cell": 3, "between_sites_of": "Ta", "barrier_eV": {"PBEsol": 2.1, "RPBE": 1.86}, "end_over_start_eV": {"r²SCAN": -0.56, "PBEsol": -0.7, "RPBE": -0.71}, "substitution_energy_eV": {"r²SCAN": -0.23, "PBEsol": -0.19, "RPBE": -0.22}, "binding_to_the_vacancy_eV": {"r²SCAN": 0.0, "PBEsol": -0.02, "RPBE": 0.01}, "activation_over_the_host's_own_atom_eV": {"PBEsol": -0.16, "RPBE": -0.16}, "barrier_of_the_host's_own_atom_eV": {"r²SCAN": 2.21, "PBEsol": 2.28, "RPBE": 2.02}, "vacancy's_formation_energy_with_no_guest_eV": {"PBEsol": 2.16, "RPBE": 1.32}, "log10_of_the_hop's_rate_per_s": {"100 °C": {"r²SCAN": -14.7, "PBEsol": -15.5, "RPBE": -12.3, "spread": 3.2}, "400 °C": {"r²SCAN": -2.1, "PBEsol": -2.6, "RPBE": -0.8, "spread": 1.8}}, "in_r²SCAN": {"with_no_vacancy": {"distance_from_the_site_Å": 0.0, "neighbours": {"N": {"count": 5, "shortest_Å": 2.11, "mean_Å": 2.28}, "Ta": {"count": 12, "shortest_Å": 2.81, "mean_Å": 3.17}}, "charge_e": 1.22, "volume_Å³": 13.9, "moment_μB": 0.0}, "at_the_start": {"neighbours": {"N": {"count": 5, "shortest_Å": 2.12, "mean_Å": 2.27}, "Ta": {"count": 11, "shortest_Å": 2.83, "mean_Å": 3.23}}, "charge_e": 1.44, "volume_Å³": 14.6, "moment_μB": 0.0}, "at_the_top": {"neighbours": {"N": {"count": 5, "shortest_Å": 2.05, "mean_Å": 2.31}, "Ta": {"count": 8, "shortest_Å": 2.89, "mean_Å": 3.26}}, "charge_e": 1.72, "volume_Å³": 14.8, "moment_μB": 0.7, "cell's_moment_μB": 0.8, "moment's_size_in_each_method_μB": {"r²SCAN": 0.7, "PBEsol": 0.0, "RPBE": 0.5}}, "moving_most_across_the_top": "the guest", "at_the_end": {"neighbours": {"N": {"count": 5, "shortest_Å": 2.11, "mean_Å": 2.17}, "Ta": {"count": 9, "shortest_Å": 2.92, "mean_Å": 3.22}}, "charge_e": 1.66, "volume_Å³": 13.8, "moment_μB": 0.0}, "jump_Å": 2.77, "neighbours_left_behind": 11, "other_atoms_that_moved_over_1_Å": [], "band": [[0.0, 0.0], [0.1, 0.33], [0.3, 0.75], [1.1, 2.14], [1.7, 1.56], [2.3, 0.71], [2.5, 0.27], [2.6, 0.07], [2.6, -0.09], [2.7, -0.35], [2.8, -0.48]], "moved_with_spin": false, "rise_in_the_cell's_pressure_from_start_to_top_GPa": 0.51, "estimated_change_at_a_relaxed_volume_eV": {"barrier": 0.0}}}], "run_times": ["r²SCAN relaxations and elastic bands in our DFT code, for a hop into a vacancy, 4 runs (111 atoms): 43 to 79 s each on one H200.", "searches for lower electronic states, and single points in r²SCAN, PBEsol and RPBE, in our DFT code, 5 runs (111 to 112 atoms): 43 to 142 s each on one H200.", "a search for paths on the learned potential PET-MAD-S 1.6, 4 runs (111 atoms): 532 to 1,183 s each on 4 vCPUs (AMD EPYC).", "r²SCAN relaxations and elastic bands in our DFT code, for a hop into a vacancy, 4 runs (111 atoms): 1,021 to 3,604 s each on 16 vCPUs (AMD EPYC 9755, Intel Xeon).", "searches for lower electronic states, and single points in r²SCAN, PBEsol and RPBE, in our DFT code, 8 runs (111 to 112 atoms): 1,450 to 5,100 s each on 16 vCPUs (AMD EPYC, AMD EPYC 9755, Intel Xeon).", "r²SCAN relaxations in our DFT code, of a guest on the host's site, 4 runs (112 atoms): 117 to 166 s each on 8 vCPUs (AMD EPYC).", "r²SCAN relaxation of an element's crystal in our DFT code, 2 runs (1 atoms): 9 to 11 s each on 8 vCPUs (AMD EPYC).", "PBEsol relaxation of an element's crystal in our DFT code, 2 runs (1 atoms): 7 to 8 s each on 8 vCPUs (AMD EPYC).", "RPBE relaxation of an element's crystal in our DFT code, 2 runs (1 atoms): 6 to 9 s each on 8 vCPUs (AMD EPYC).", "searches for lower electronic states, and single points in r²SCAN, PBEsol and RPBE, in our DFT code, 2 runs (112 atoms): 44 s each on one H100."]}